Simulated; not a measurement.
{"formula": "NdHO", "space_group": "P4/nmm", "property": "orbital make-up of the electronic states", "method": {"name": "r²SCAN, with Löwdin's projections of the states", "program": "our DFT code", "known_error": "In our tests on 61 crystals, our DFT code and VASP agreed within 0.05 eV on a centre and 1 point on a share nine times in ten, but another choice of orbitals often changes a share by 10 to 60% of itself, and typically moves a centre by 0.1 eV, or by 0.3 for an early metal's d and 0.7 for a metal's p."}, "notes": ["Our DFT code projects the states on free atoms' orbitals, made orthogonal by Löwdin's method, and our own script averages over energy, so counts and shares are approximate.", "A shell's centre is the mean energy of the middle 80% of its filled states, over all its element's atoms, and its marks are the means around their 10% and 90% points. Its count includes its share of the bonds, so a formally empty shell has one too.", "What a shell has below the lowest energy that is counted, as in the 2s bands of N, O and F, is left out, so its count can be short.", "Energies are from the valence-band top, and states are counted down to −12 eV. A shell may have gaps between its marks, so its centre is a mean and needn't be a level. Weight in a distant band can pull a mark far out, and the centre too.", "The shares of the highest filled and the lowest empty state are means over any states that are degenerate with them. Those within 0.3 eV can differ, since a flatter band nearby can outweigh that state.", "The rest of the states lies in shells that aren't named, such as most elements' outer s, or in no orbital, as between the atoms. Most metals' empty p shells aren't projected on, so their neighbours' counts and shares take in part of that weight.", "The d shell of Nd is wide enough to take in part of the neighbours' states, so its weight in the filled states can be too high.", "The remaining notes are on the crystal's structure and ground state.", "A real form can lie above another if it is made at high pressure or temperature. DFT can also misrank two forms, as r²SCAN puts rutile above anatase, and hcp Co above bcc.", "Nd is calculated as trivalent, with its 4f electrons held in the core, so their moment and levels are left out. Its PAW file is pslibrary's, regenerated with an added f projector that was set by agreement with VASP.", "The gap in r²SCAN is usually too narrow, but the 4f levels that are left out, above all Pr's and Tb's, can really lie inside a wide gap, and make the real one narrower still."], "caution": "The crystal's structure or ground state is in some doubt; see the notes after the results.", "structure": {"origin_choice": 2, "cell": {"a": 7.894, "c": 5.575}, "sites": [["Nd", "2a", 0.75, 0.25, 0], ["Nd", "2c", 0.25, 0.25, 0.0538], ["Nd", "4e", 0, 0, 0.5], ["O", "8i", 0.25, 0.5147, 0.2561], ["H", "8i", 0.25, 0.0206, 0.7529]], "relaxed_in": "r²SCAN", "starting_structure": "a calculated one from the Materials Project"}, "values": {"filled_shells": {"Nd 5d": {"electrons_per_atom": 1.4, "centre_eV": -2.72, "lower_mark_eV": -3.7, "upper_mark_eV": -1.5}, "O 2p": {"electrons_per_atom": 4.9, "centre_eV": -2.43, "lower_mark_eV": -3.5, "upper_mark_eV": -1.3}, "H 1s": {"electrons_per_atom": 1.3, "centre_eV": -2.1, "lower_mark_eV": -3.8, "upper_mark_eV": -0.6}}, "shares_within_0.3_eV_of_the_valence_band_top_percent": {"H 1s": 64, "O 2p": 25, "Nd 5d": 8, "the rest": 3}, "shares_within_0.3_eV_of_the_conduction_band_bottom_percent": {"Nd 5d": 84, "O 2p": 11, "H 1s": 1, "the rest": 4}, "shares_of_the_highest_filled_state_percent": {"H 1s": 70, "O 2p": 25, "Nd 5d": 4, "the rest": 2}, "shares_of_the_lowest_empty_state_percent": {"Nd 5d": 87, "O 2p": 10, "the rest": 3}}, "ground_state": {"method": "r²SCAN", "program": "our DFT code", "energy_above_hull_meV_per_atom": 25, "magnetic_order_without_4f_moments": "none"}, "notes_on_the_results": {"notes": ["The remaining notes are on the crystal's structure and ground state.", "The crystal lies 25 meV per atom above another structure of this formula, one from our own calculations in space group P-62m."]}, "run_times": {"this_property": ["Our DFT code, r²SCAN single point with density of states (24 atoms, 80 k-points, 490-point k-mesh for the density of states): 24 s on 16 vCPUs (AMD EPYC)."]}}